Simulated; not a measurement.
{"formula": "GaSnAsO6", "space_group": "P-31c", "property": "phonon spectrum", "method": {"name": "harmonic phonons by finite displacements in r²SCAN", "program": "The DFT code for the forces and phonopy 4.13 for the interpolation, with our own scripts for the force constants and sums", "known_error": "In our tests of r²SCAN on insulators without moments, the highest optical frequency at Γ, without any longitudinal shift, was typically 1.3% from the measured one (91 crystals) and the entropy at 298 K 1.2% (62), with nine in ten within about 6 and 4%, but one soft polar mode was 30% too low."}, "notes": ["The force constants are from frozen waves at 4 distinct wavevectors, on a superlattice that is at least 9 Å across.", "The LO–TO splitting is from Born charges and ε∞ found by perturbation theory with r²SCAN.", "The optical frequencies at Γ are without the shift of the longitudinal modes.", "On a superlattice under 10 Å across the displacements may be off by 5% or more, since it has few of the long waves on which they rest.", "The sums over the modes are given whether or not the crystal survives to each temperature, and leave out anharmonicity and thermal expansion.", "An instability between the calculated wavevectors could be missed, as could a weak one to a uniform strain.", "The Debye temperature is that of a Debye spectrum with the same mean frequency, and can lie far from the usual one, which rests on the sound waves.", "The dispersion's lines are in the reciprocal axes of the conventional cell, and run from Γ up to the wave that doubles the primitive cell. A point with * is interpolated, which is least sure for the lowest branches, and can make a real mode imaginary. At ζ = 0 the longitudinal modes have their shift for that direction. On a superlattice under 10 Å across, a low mode with * can be off by half or more, as one was in our test of HfVGe.", "The values leave out spin–orbit coupling.", "The remaining notes are on the crystal's structure and ground state.", "The gap of an oxide of Zn, Cd, In or tetravalent Sn in r²SCAN is often half the real one."], "structure": {"cell": {"a": 4.902, "c": 8.804}, "sites": [["Ga", "2c", "1/3", "2/3", 0.25], ["Sn", "2b", 0, 0, 0], ["As", "2d", "2/3", "1/3", 0.25], ["O", "12i", 0.0189, 0.3615, 0.6336]], "relaxed_in": "r²SCAN", "starting_structure": "a calculated one from the Alexandria database"}, "values": {"has_imaginary_modes": false, "highest_frequency_cm-1": 768, "optical_frequencies_at_gamma_cm-1": [151, 151, 154, 169, 169, 169, 194, 214, 234, 234, 238, 254, 254, 303, 303, 331, 331, 363, 363, 386, 386, 386, 392, 392, 412, 434, 469, 469, 473, 493, 493, 530, 531, 531, 531, 531, 561, 572, 572, 611, 611, 613, 624, 644, 692, 692, 728, 728, 751, 753, 758], "highest_longitudinal_frequency_at_gamma_cm-1": 760, "frequencies_at_zone_boundary_cm-1": {"A": [85, 85, 85, 85, 124, 124, 167, 167, 215, 215, 215, 215, 261, 261, 277, 277, 277, 277, 347, 347, 347, 347, 391, 391, 391, 391, 393, 393, 460, 460, 480, 480, 480, 480, 546, 546, 546, 546, 573, 573, 575, 575, 575, 575, 637, 637, 714, 714, 714, 714, 752, 752, 759, 759], "M": [99, 136, 143, 148, 161, 164, 167, 169, 184, 189, 201, 230, 238, 252, 263, 277, 289, 291, 327, 337, 342, 354, 375, 379, 383, 393, 397, 425, 452, 468, 471, 493, 498, 510, 524, 531, 547, 553, 562, 568, 594, 599, 601, 617, 630, 632, 641, 698, 703, 716, 739, 747, 757, 758], "L": [122, 122, 147, 147, 151, 151, 171, 171, 192, 192, 211, 211, 242, 242, 259, 259, 304, 304, 337, 337, 356, 356, 362, 362, 388, 388, 412, 412, 454, 454, 491, 491, 493, 493, 542, 542, 543, 543, 568, 568, 583, 583, 618, 618, 632, 632, 665, 665, 710, 710, 748, 748, 755, 755]}, "dispersion_cm-1": {"(ζ, 0, 0)": {"ζ = 0": [0, 0, 0, 151, 151, 154, 169, 169, 169, 194, 214, 234, 238, 238, 254, 258, 303, 303, 331, 362, 363, 363, 386, 386, 392, 392, 403, 412, 434, 469, 473, 485, 493, 493, 530, 531, 531, 531, 561, 572, 572, 606, 611, 613, 624, 644, 692, 692, 711, 728, 751, 753, 758, 760], "ζ = 1/4*": [81, 92, 124, 143, 146, 149, 163, 177, 181, 192, 207, 216, 231, 245, 259, 269, 295, 301, 341, 346, 360, 366, 370, 384, 391, 394, 401, 415, 445, 461, 485, 492, 503, 514, 516, 528, 539, 547, 550, 566, 568, 602, 611, 617, 627, 640, 677, 694, 700, 715, 745, 749, 760, 763], "ζ = 1/2": [99, 136, 143, 148, 161, 164, 167, 169, 184, 189, 201, 230, 238, 252, 263, 277, 289, 291, 327, 337, 342, 354, 375, 379, 383, 393, 397, 425, 452, 468, 471, 493, 498, 510, 524, 531, 547, 553, 562, 568, 594, 599, 601, 617, 630, 632, 641, 698, 703, 716, 739, 747, 757, 758]}, "(ζ, ζ, 0)": {"ζ = 0": [0, 0, 0, 151, 151, 154, 169, 169, 169, 194, 214, 234, 238, 238, 254, 258, 303, 303, 331, 362, 363, 363, 386, 386, 392, 392, 403, 412, 434, 469, 473, 485, 493, 493, 530, 531, 531, 531, 561, 572, 572, 606, 611, 613, 624, 644, 692, 692, 711, 728, 751, 753, 758, 760], "ζ = 1/3*": [125, 125, 148, 148, 154, 158, 171, 171, 172, 186, 216, 216, 259, 269, 269, 281, 283, 283, 327, 327, 354, 354, 361, 374, 384, 384, 412, 412, 458, 459, 488, 488, 491, 501, 536, 536, 539, 554, 557, 557, 601, 609, 609, 615, 615, 646, 646, 672, 710, 710, 751, 751, 752, 756], "ζ = 1/2": [99, 136, 143, 148, 161, 164, 167, 169, 184, 189, 201, 230, 238, 252, 263, 277, 289, 291, 327, 337, 342, 354, 375, 379, 383, 393, 397, 425, 452, 468, 471, 493, 498, 510, 524, 531, 547, 553, 562, 568, 594, 599, 601, 617, 630, 632, 641, 698, 703, 716, 739, 747, 757, 758]}, "(0, 0, ζ)": {"ζ = 0": [0, 0, 0, 151, 151, 154, 169, 169, 171, 214, 234, 234, 238, 254, 254, 255, 303, 303, 331, 331, 363, 363, 386, 386, 389, 392, 392, 412, 434, 469, 469, 473, 493, 493, 531, 531, 531, 531, 561, 572, 572, 589, 611, 611, 624, 644, 692, 692, 728, 728, 751, 753, 758, 759], "ζ = 1/4*": [43, 43, 65, 123, 123, 154, 169, 185, 192, 192, 230, 230, 253, 258, 260, 260, 294, 294, 337, 337, 357, 357, 388, 388, 389, 392, 392, 403, 445, 470, 472, 472, 489, 489, 534, 534, 541, 541, 564, 570, 570, 583, 598, 598, 629, 642, 700, 700, 724, 724, 752, 753, 759, 759], "ζ = 1/2": [85, 85, 85, 85, 124, 124, 167, 167, 215, 215, 215, 215, 261, 261, 277, 277, 277, 277, 347, 347, 347, 347, 391, 391, 391, 391, 393, 393, 460, 460, 480, 480, 480, 480, 546, 546, 546, 546, 573, 573, 575, 575, 575, 575, 637, 637, 714, 714, 714, 714, 752, 752, 759, 759]}}, "density_of_states": {"bin_width_cm-1": 40, "percent_of_modes": [0, 1, 3, 7, 8, 6, 5, 4, 6, 9, 3, 4, 7, 8, 6, 7, 3, 5, 6, 2]}, "mean_frequency_cm-1": 424, "mean_frequency_by_element_cm-1": {"Ga": 251, "Sn": 201, "As": 321, "O": 507}, "debye_temperature_of_the_mean_frequency_K": 813, "widest_gap_cm-1": 9, "branch_groups": [{"branches": 28, "range_cm-1": [0, 425], "kinetic_energy_percent": {"O": 42, "Sn": 21, "Ga": 20, "As": 17}}, {"branches": 26, "range_cm-1": [434, 768], "kinetic_energy_percent": {"O": 93}}], "zero_point_energy_meV_per_atom": 78.8, "vibrational_free_energy_meV_per_atom": {"50 K": 79, "100 K": 78, "200 K": 72, "298 K": 60, "600 K": -11, "1000 K": -158}, "vibrational_entropy_J_per_K_mol_atoms": {"50 K": 0.5, "100 K": 2.7, "200 K": 8.8, "298 K": 14.9, "600 K": 29.2, "1000 K": 41.1}, "isochoric_heat_capacity_J_per_K_mol_atoms": {"50 K": 1.5, "100 K": 5.4, "200 K": 12.8, "298 K": 17.5, "600 K": 22.6, "1000 K": 24.0}, "isochoric_specific_heat_at_298_K_J_per_g_K": 0.438, "mean_on_site_force_constant_N_per_m": {"Ga": 326, "Sn": 348, "As": 567, "O": 268}, "rms_displacement_along_one_axis_at_298_K_Å": {"Ga": 0.059, "Sn": 0.051, "As": 0.05, "O": 0.065}, "rms_displacement_along_one_axis_at_0_K_Å": {"Ga": 0.035, "Sn": 0.029, "As": 0.03, "O": 0.05}, "rms_displacement_by_axis_at_298_K_Å": {"Ga": {"c": 0.069, "perpendicular to c": 0.053}, "Sn": {"c": 0.05, "perpendicular to c": 0.052}, "As": {"c": 0.053, "perpendicular to c": 0.048}, "O": {"c": 0.068, "perpendicular to c": 0.063}}}, "ground_state": {"method": "r²SCAN", "program": "dft", "energy_above_hull_meV_per_atom": 31, "magnetic_order": "none"}, "notes_on_the_results": {"notes": ["The zone's boundary is listed only where a wave doubles the cell. The softest mode there has 33% of its kinetic energy on Sn, 25% on O, 21% on Ga and 21% on As, and moves the atoms mostly perpendicular to c."]}, "run_times": {"this_property": ["r²SCAN single point (18 atoms, 192 k-points): 20 s on 4 vCPUs (Intel Xeon).", "r²SCAN single point, 47 runs: from 20 s to 88 s (both of those: 36 atoms, 96 k-points) on 16 vCPUs, summing to 34 min.", "r²SCAN DFPT permittivity and Born charges with their ground state (18 atoms, 75 k-points, further k-points of its own for the field's response): 70 s on 16 vCPUs (Intel Xeon).", "phonopy, phonon spectrum and thermal properties from given force constants (18 atoms): 4 s on 4 vCPUs (AMD EPYC).", "phonopy, phonon density of states from given force constants (18 atoms): 3 s on 4 vCPUs (AMD EPYC).", "phonopy, phonon dispersion from given force constants (18 atoms): 1 s on 4 vCPUs (AMD EPYC).", "Together these used 9.4 vCPU-hours."]}}